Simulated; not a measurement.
{"formula": "PbInSnBr5", "space_group": "C2/c", "property": "orbital make-up of the electronic states", "method": {"name": "r²SCAN+rVV10, with Löwdin's projections of the states", "program": "our DFT code", "known_error": "In our tests on 61 crystals, our DFT code and VASP agreed within 0.05 eV on a centre and 1 point on a share nine times in ten, but another choice of orbitals often changes a share by 10 to 60% of itself, and typically moves a centre by 0.1 eV, or by 0.3 for an early metal's d and 0.7 for a metal's p."}, "notes": ["Our DFT code projects the states on free atoms' orbitals, made orthogonal by Löwdin's method, and our own script averages over energy, so counts and shares are approximate.", "A shell's centre is the mean energy of the middle 80% of its filled states, over all its element's atoms, and its marks are the means around their 10% and 90% points. Its count includes its share of the bonds, so a formally empty shell has one too.", "Energies are from the valence-band top, and states are counted down to −17 eV. A shell may have gaps between its marks, so its centre is a mean and needn't be a level. Weight in a distant band can pull a mark far out, and the centre too.", "The shares of the highest filled and the lowest empty state are means over any states that are degenerate with them. Those within 0.3 eV can differ, since a flatter band nearby can outweigh that state.", "The rest of the states lies in shells that aren't named, such as most elements' outer s, or in no orbital, as between the atoms.", "These states are calculated without spin–orbit coupling, which would split Br 4p, In 5p, Pb 6p and Sn 5p.", "The remaining notes are on the crystal's structure and ground state.", "Without spin–orbit coupling, the gap in r²SCAN+rVV10 of a halide of Tl or Pb is typically about 10% too narrow.", "With spin–orbit coupling a gap in r²SCAN+rVV10 is usually too narrow, so it needn't be nearer the real one than the gap without."], "structure": {"cell": {"a": 10.662, "b": 11.816, "c": 10.114, "beta": 112.26}, "sites": [["Pb", "4c", 0.25, 0.25, 0], ["In", "4e", 0, 0.0748, 0.25], ["Sn", "4e", 0, 0.5074, 0.25], ["Br", "4e", 0, 0.8148, 0.25], ["Br", "8f", 0.014, 0.342, 0.0676], ["Br", "8f", 0.2046, 0.0115, 0.0874]], "relaxed_in": "r²SCAN+rVV10", "starting_structure": "a calculated one from the Alexandria database"}, "values": {"filled_shells": {"Pb 6s": {"electrons_per_atom": 2.0, "centre_eV": -7.18, "lower_mark_eV": -8.5, "upper_mark_eV": -1.4}, "Pb 6p": {"electrons_per_atom": 1.4, "centre_eV": null, "lower_mark_eV": null, "upper_mark_eV": -2.1}, "In 5s": {"electrons_per_atom": 2.0, "centre_eV": -2.26, "lower_mark_eV": -4.2, "upper_mark_eV": -0.2}, "In 5p": {"electrons_per_atom": 0.8, "centre_eV": null, "lower_mark_eV": null, "upper_mark_eV": -1.1}, "Sn 5s": {"electrons_per_atom": 1.9, "centre_eV": -5.07, "lower_mark_eV": -7.8, "upper_mark_eV": -0.4}, "Sn 5p": {"electrons_per_atom": 1.5, "centre_eV": null, "lower_mark_eV": null, "upper_mark_eV": -1.2}, "Br 4p": {"electrons_per_atom": 5.4, "centre_eV": -2.3, "lower_mark_eV": -4.0, "upper_mark_eV": -1.0}}, "shares_within_0.3_eV_of_the_valence_band_top_percent": {"Br 4p": 54, "In 5s": 32, "Sn 5s": 9, "In 5p": 2, "Sn 5p": 1, "the rest": 1}, "shares_within_0.3_eV_of_the_conduction_band_bottom_percent": {"Pb 6p": 56, "Sn 5p": 15, "Br 4p": 10, "In 5p": 6, "Sn 5s": 1, "the rest": 12}, "shares_of_the_highest_filled_state_percent": {"Br 4p": 55, "In 5s": 29, "Sn 5s": 11, "In 5p": 2, "Sn 5p": 1, "the rest": 1}, "shares_of_the_lowest_empty_state_percent": {"Pb 6p": 40, "Sn 5p": 28, "Br 4p": 9, "In 5p": 7, "Sn 5s": 1, "the rest": 15}}, "ground_state": {"method": "r²SCAN+rVV10", "program": "our DFT code", "energy_above_hull_meV_per_atom": 83, "magnetic_order": "none"}, "notes_on_the_results": {"notes": ["Part of Pb 6p lies far down, among the s bands, which pull its lower mark down to −14.5 eV, and can pull its centre too, which comes out at −4.37 eV, so neither is given as a value.", "Part of In 5p lies far down, among the s bands, which pull its lower mark down to −14.6 eV, and can pull its centre too, which comes out at −4.24 eV, so neither is given as a value.", "Part of Sn 5p lies far down, among the s bands, which pull its lower mark down to −14.0 eV, and can pull its centre too, which comes out at −4.09 eV, so neither is given as a value."]}, "run_times": {"this_property": ["Our DFT code, r²SCAN+rVV10 single point with density of states (16 atoms, 48 k-points, 384-point k-mesh for the density of states): 76 s on 16 vCPUs (Intel Xeon)."]}}